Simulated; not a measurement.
{"material": "amorphous As₂₇Te₆₅S₈", "family": "selector and phase-change alloys", "design": {"base": "Te", "second": "As", "second_percent": 27, "third": "S", "third_percent": 8, "fourth": null, "fourth_percent": 0}, "nominal_atomic_percent": {"As": 27.0, "S": 8.0, "Te": 65.0}, "method": "One cell of this glass, which learned potentials quenched from the melt and DFT then relaxed. One cell's values scatter about the glass's. The melts were cooled under a load, which was chosen to bring six trial glasses near their measured densities. So fast a quench leaves more disorder than a real glass has, and the composition may really crystallise or unmix. VASP then calculated the cells in r²SCAN+rVV10 at one k-point, without spin. A cell counts as relaxed if no force is over 0.15 eV/Å. A learned potential proposes how the ions follow a strain or a field, and directions in which it slides are pinned. That can leave one cell's modulus a fifth too high. The moduli are Voigt's averages, an upper bound. Neighbours are counted within 0.4 Å of the sum of their covalent radii but not across four-membered rings, and their means are over the atoms. The mean bond length averages each kind of bond's median. The formation energy is from the elements' crystals and molecules, whose runs had their own cutoff and k-meshes, with no correction. The electrons' responses are plain r²SCAN's. The spectrum is of independent electrons on a finer mesh, with the empty bands raised by HSE06's shift. Tauc's line is fitted where α is 100,000 to 400,000 per cm. The index is at 1550 nm, from that spectrum alone. The index leaves out the defects' absorption, below the Tauc gap or under 0.25 eV in r²SCAN. A nearly gapless cell's index can be a fifth from the others'.", "check_against_measurements": {"summary": "Against measurements on chalcogenide films and glasses, this method's mean error, and its root-mean-square error in a change, were: density 3% low and 4% (32 cases, and 1 with no value); Young's modulus 14% low and 20% (32 cases); index 7% high and 11% (18 cases); dielectric constant κ 4% high and 24% (8 cases, and 2 with no value); Tauc gap 22% low and 29% (27 cases). Over amorphous materials of all sorts, they were 1% high and 2% for 50 bond lengths, and 1% high and 13% for 53 coordination numbers. Between like materials the Tauc gap did no better than predicting no change. There were too few cases to judge dielectric constant κ. No formation energy or thermal conductivity was compared.", "properties": {"density": {"bar": "met", "least_change_taken_as_resolved": "10%"}, "Young's modulus": {"bar": "missed, with an error in a change of 20%, against a bar of 13% and 44% for predicting no change", "least_change_taken_as_resolved": "22%"}, "refractive index": {"bar": "missed, with an error in a change of 11%, against a bar of 3.5% and 22% for predicting no change", "least_change_taken_as_resolved": "13%"}, "mean bond length": {"bar": "missed, with an error in a change of 2.7% among films, against a bar of 2% and 22% for predicting no change", "least_change_taken_as_resolved": "4%"}, "mean coordination number": {"bar": "missed, with an error in a change of 13% (15% among films), against a bar of 10% and 69% for predicting no change", "least_change_taken_as_resolved": "17%"}}, "failed": {"Tauc gap, between like materials": "an error in a change of 29%, against a bar of 9% and 24% for predicting no change"}}, "atoms_in_the_cell": {"As": 26, "S": 8, "Te": 63}, "density_g_per_cm3": 5.35, "youngs_modulus_gpa": 20.225, "mean_coordination": 2.392, "mean_bond_length_angstrom": 2.679, "formation_energy_ev_per_atom": 0.093, "bulk_modulus_gpa": 16.019, "shear_modulus_gpa": 7.842, "failures": [], "structure_from_the_learned_potential": {"cubic_cell_side_angstrom": 14.552, "positions_angstrom": {"As": [[11.706, 13.848, 1.783], [13.771, 0.722, 1.614], [9.621, 2.378, 11.319], [4.792, 7.041, 7.028], [6.708, 2.377, 9.008], [3.081, 1.906, 11.495], [14.044, 8.817, 9.637], [9.001, 10.998, 9.233], [12.555, 1.038, 12.847], [7.846, 14.113, 10.207], [0.46, 8.887, 1.119], [0.683, 9.423, 11.696], [10.637, 1.414, 2.523], [6.749, 9.017, 0.484], [6.341, 5.284, 0.785], [1.411, 9.074, 8.092], [2.236, 3.891, 10.354], [1.493, 1.464, 13.414], [2.047, 4.624, 0.579], [5.433, 11.825, 12.319], [0.531, 1.94, 7.704], [10.029, 7.955, 3.02], [7.54, 5.745, 8.708], [13.667, 11.294, 12.211], [7.918, 4.176, 2.422], [14.402, 0.648, 3.979]], "S": [[6.445, 7.704, 8.422], [8.894, 2.968, 9.236], [7.814, 7.022, 0.632], [5.692, 4.413, 9.149], [14.55, 0.017, 12.462], [12.594, 2.595, 2.125], [8.626, 12.196, 11.144], [8.044, 0.924, 12.004]], "Te": [[8.924, 8.321, 5.427], [8.909, 10.54, 0.88], [12.514, 11.115, 8.877], [4.772, 0.164, 14.289], [1.964, 2.223, 3.292], [5.237, 12.854, 4.809], [6.175, 9.378, 3.037], [8.123, 14.168, 2.559], [0.98, 12.832, 4.006], [0.186, 5.801, 2.108], [14.309, 3.01, 10.034], [0.123, 7.9, 6.04], [7.182, 6.108, 5.066], [7.833, 8.864, 11.633], [13.732, 11.521, 6.316], [4.4, 0.285, 6.55], [13.661, 11.129, 0.311], [9.01, 3.162, 0.195], [13.876, 6.16, 9.803], [0.008, 3.578, 13.551], [9.326, 3.842, 5.858], [13.689, 7.338, 14.008], [4.315, 9.532, 6.152], [6.783, 2.024, 6.396], [1.512, 5.487, 6.567], [2.843, 7.122, 9.066], [1.374, 12.754, 1.142], [2.27, 11.032, 10.343], [11.238, 6.058, 10.648], [11.175, 5.552, 2.914], [2.053, 12.844, 7.137], [2.993, 2.952, 7.968], [2.895, 12.525, 12.687], [7.993, 6.131, 11.376], [5.272, 13.798, 10.649], [7.031, 12.953, 0.303], [4.765, 4.227, 4.231], [11.52, 0.746, 10.421], [11.578, 2.161, 6.533], [5.091, 9.616, 10.87], [11.057, 13.648, 13.806], [3.579, 14.542, 2.248], [0.861, 14.322, 9.121], [3.9, 10.72, 2.188], [2.048, 6.385, 13.069], [10.303, 12.853, 7.84], [12.302, 9.173, 3.405], [10.909, 8.903, 14.272], [4.756, 3.273, 13.101], [6.629, 11.26, 8.008], [11.127, 0.079, 4.838], [2.92, 8.801, 0.051], [11.146, 10.999, 5.201], [4.72, 5.966, 12.297], [6.384, 2.069, 2.917], [10.364, 7.364, 8.185], [10.922, 5.207, 0.161], [7.793, 12.461, 5.779], [2.217, 9.198, 4.255], [0.035, 4.224, 4.517], [4.24, 6.115, 2.247], [11.42, 9.972, 11.753], [11.535, 5.6, 6.455]]}}, "structure_relaxed_by_dft": {"cubic_cell_side_angstrom": 14.704, "positions_angstrom": {"As": [[11.932, 13.903, 1.877], [13.94, 0.723, 1.713], [9.594, 2.481, 11.595], [4.985, 7.254, 7.05], [6.792, 2.609, 9.171], [3.137, 1.874, 11.521], [14.221, 8.816, 9.804], [9.01, 11.238, 9.463], [12.709, 1.131, 13.052], [7.943, 14.384, 10.302], [0.391, 8.889, 1.144], [0.671, 9.52, 11.878], [10.796, 1.217, 2.823], [6.7, 9.064, 0.534], [6.227, 5.35, 0.841], [1.441, 9.147, 8.27], [2.194, 3.862, 10.397], [1.544, 1.439, 13.451], [2.063, 4.609, 0.537], [5.454, 12.039, 12.28], [0.613, 1.998, 7.574], [10.053, 7.906, 3.193], [7.734, 5.977, 8.729], [13.779, 11.356, 12.472], [7.851, 4.185, 2.398], [14.696, 0.693, 4.079]], "S": [[6.668, 7.978, 8.385], [8.95, 3.25, 9.509], [7.743, 7.065, 0.818], [5.8, 4.65, 9.021], [14.65, 0.033, 12.578], [12.608, 2.521, 2.272], [8.566, 12.464, 11.328], [7.932, 1.042, 12.116]], "Te": [[9.111, 8.522, 5.575], [8.925, 10.488, 0.849], [12.439, 10.962, 8.776], [4.937, 0.236, 14.447], [2.052, 2.302, 3.284], [5.566, 13.179, 4.764], [6.199, 9.579, 3.086], [8.032, 14.212, 2.509], [1.162, 13.031, 4.069], [0.143, 5.75, 2.02], [14.459, 2.9, 9.94], [0.139, 7.96, 6.241], [7.326, 6.29, 5.11], [7.734, 9.035, 11.881], [13.862, 11.553, 6.436], [4.557, 0.258, 6.686], [13.67, 11.091, 0.404], [9.087, 3.042, 0.347], [14.108, 6.167, 9.939], [0.114, 3.607, 13.543], [9.33, 3.954, 5.982], [13.811, 7.318, 14.215], [4.322, 9.738, 6.225], [7.012, 2.042, 6.593], [1.705, 5.604, 6.71], [3.032, 7.244, 9.126], [1.249, 12.873, 1.14], [2.031, 11.323, 10.469], [11.459, 6.112, 10.737], [11.243, 5.471, 2.963], [2.195, 13.03, 7.059], [3.081, 3.006, 8.006], [2.938, 12.773, 12.692], [8.019, 6.355, 11.428], [5.327, 13.882, 10.421], [7.043, 13.036, 0.215], [4.982, 4.227, 4.567], [11.483, 0.859, 10.697], [11.67, 2.3, 6.686], [5.089, 9.803, 10.89], [11.194, 13.945, 14.071], [3.513, 14.572, 2.112], [0.759, 14.508, 8.939], [3.839, 10.782, 2.308], [2.037, 6.476, 13.254], [10.442, 12.927, 8.037], [12.526, 8.696, 3.398], [10.678, 8.817, 14.091], [4.779, 3.286, 13.115], [6.725, 11.501, 8.07], [11.562, 0.026, 5.122], [2.944, 8.766, 0.158], [11.929, 11.178, 4.454], [4.655, 5.937, 12.261], [6.29, 2.171, 3.037], [10.559, 7.394, 8.304], [10.881, 5.206, 0.228], [8.05, 12.524, 5.848], [2.255, 9.296, 4.376], [0.276, 4.304, 4.556], [4.228, 6.022, 2.5], [11.475, 10.187, 11.869], [11.686, 5.552, 6.591]]}}, "run_times": ["melt and quench on a learned NEP in LAMMPS, and an anneal on PET-MAD-S 1.6, 6 runs (97 to 103 atoms): 1,180 to 1,270 s each on 4 vCPUs (AMD EPYC).", "r²SCAN+rVV10 relaxation in VASP, 6 runs (97 to 103 atoms): 954 to 5,790 s each on 16 vCPUs (AMD EPYC, Intel Xeon).", "r²SCAN response to a field in VASP, with no result, 3 runs: 118 to 137 s each on 16 vCPUs (AMD EPYC).", "r²SCAN+rVV10 elastic constants in VASP, 6 runs (97 to 103 atoms): 1,083 to 2,524 s each on 16 vCPUs (AMD EPYC, Intel Xeon).", "HSE06 levels in VASP, 4 runs (97 to 103 atoms): 234 to 355 s each on 16 vCPUs (AMD EPYC, Intel Xeon).", "r²SCAN optical spectrum in VASP, 4 runs (97 to 103 atoms): 612 to 881 s each on 16 vCPUs (AMD EPYC, Intel Xeon).", "r²SCAN response to a field in VASP (103 atoms): 3,242 s on 16 vCPUs (AMD EPYC).", "r²SCAN+rVV10 force constants in VASP (103 atoms): 845 s on 16 vCPUs (AMD EPYC)."]}